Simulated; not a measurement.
{"formula": "SrCaTe2", "space_group": "R-3m", "property": "Bader charges", "method": {"name": "r²SCAN+rVV10, with Bader's analysis of the density", "program": "our DFT code", "known_error": "In our tests on over 100 crystals, our DFT code's and VASP's mean charges of an element differed by 0.01 e in the median, and by about 0.3 e at most, in perchlorates, where our DFT code's match a calculation with all the electrons."}, "notes": ["A Bader charge is not an oxidation state: in a salt it's usually smaller, and in an alloy it also counts how the atoms share the space.", "Our own script averages the atoms' charges, and gives any maximum of the density on a bond between two like atoms of a non-metal or metalloid to those atoms.", "The values leave out spin–orbit coupling.", "The remaining notes are on the crystal's structure and ground state.", "The gap in r²SCAN+rVV10 is typically 20 to 30% too narrow, by our tests.", "With spin–orbit coupling a gap in r²SCAN+rVV10 is usually too narrow, so it needn't be nearer the real one than the gap without."], "structure": {"cell": {"a": 4.599, "c": 22.555}, "sites": [["Sr", "3a", 0, 0, 0], ["Ca", "3b", 0, 0, 0.5], ["Te", "6c", 0, 0, 0.2458]], "relaxed_in": "r²SCAN+rVV10", "starting_structure": "a calculated one from the Alexandria database"}, "values": {"mean_charges_e": {"Sr": 1.48, "Ca": 1.49, "Te": -1.48}, "mean_basin_volumes_Å3": {"Sr": 20.3, "Ca": 15.0, "Te": 51.2}}, "ground_state": {"method": "r²SCAN+rVV10", "program": "our DFT code", "energy_above_hull_meV_per_atom": 6, "magnetic_order": "none"}, "run_times": {"this_property": ["Our DFT code, r²SCAN+rVV10 single point with Bader charges (4 atoms, 256 k-points): 9 s on 4 vCPUs (AMD EPYC)."]}}